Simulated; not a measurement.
{"formula": "In2Ga2Sn", "space_group": "P4/mbm", "property": "Bader charges", "method": {"name": "r²SCAN, with Bader's analysis of the density", "program": "our DFT code", "known_error": "In our tests on over 100 crystals, our DFT code's and VASP's mean charges of an element differed by 0.01 e in the median, and by about 0.3 e at most, in perchlorates, where our DFT code's match a calculation with all the electrons."}, "notes": ["A Bader charge is not an oxidation state: in a salt it's usually smaller, and in an alloy it also counts how the atoms share the space.", "Our own script averages the atoms' charges, and gives any maximum of the density on a bond between two like atoms of a non-metal or metalloid to those atoms.", "Electrons between the atoms, as in an electride, count as an atom's unless the density has a maximum there.", "The values leave out spin–orbit coupling.", "The remaining notes are on the crystal's structure and ground state.", "r²SCAN puts grey tin, the reference for Sn, about 0.1 eV per atom too far below white tin, the metal (against the real difference in Mehl et al., arXiv:2010.07168). So a metal's formation energy can be about 0.1 eV too high for each Sn atom, as our fit to measured intermetallics also finds, with a wide scatter. That changes its energy above the hull only where elemental Sn is a competing phase."], "structure": {"cell": {"a": 7.465, "c": 4.253}, "sites": [["In", "4g", 0.183, 0.683, 0], ["Ga", "4h", 0.3771, 0.8771, 0.5], ["Sn", "2b", 0, 0, 0.5]], "relaxed_in": "r²SCAN", "starting_structure": "a calculated one from the Alexandria database"}, "values": {"mean_charges_e": {"In": 0.22, "Ga": -0.19, "Sn": -0.06}, "mean_basin_volumes_Å3": {"In": 24.7, "Ga": 20.5, "Sn": 27.9}}, "ground_state": {"method": "r²SCAN", "program": "our DFT code", "energy_above_hull_meV_per_atom": 109, "magnetic_order": "none"}, "run_times": {"this_property": ["Our DFT code, r²SCAN single point with Bader charges (10 atoms, 384 k-points): 34 s on 4 vCPUs (Intel Xeon)."]}}